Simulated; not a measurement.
{"formula": "MgRhSi2", "space_group": "Cmcm", "property": "electric field gradients and quadrupole couplings", "method": {"name": "r²SCAN", "program": "dft", "known_error": "In our tests on 74 crystals, 83 quadrupole couplings of various elements lay typically 10% from the measured ones, and within 25% four times in five, though small ones can be far off."}, "notes": ["The gradients are for atoms at rest. Vzz is the tensor's principal value of largest size. A coupling is the size of eQVzz/h, for the isotope's tabulated quadrupole moment Q (Stone, IAEA, INDC(NDS)-0833, 2021)."], "caution": "Some of these results are doubtful; see the notes after them.", "values": {"sites": {"Mg": {"Vzz_1e21_V_per_m2": 2.56, "asymmetry": 0.97, "isotope": "25Mg", "quadrupole_coupling_size_MHz": 12.3, "highest_NQR_line_MHz": 3.27}, "Rh": {"Vzz_1e21_V_per_m2": -3.88, "asymmetry": 0.12}, "Si": {"Vzz_1e21_V_per_m2": 3.29, "asymmetry": 0.33}}}, "structure": {"cell": {"a": 3.735, "b": 8.938, "c": 7.235}, "sites": [["Mg", "4c", 0, 0.0692, 0.25], ["Rh", "4c", 0, 0.7857, 0.25], ["Si", "8f", 0, 0.3566, 0.0422]], "relaxed_in": "r²SCAN", "starting_structure": "a calculated one from the Alexandria database"}, "ground_state": {"method": "r²SCAN", "program": "dft", "energy_above_hull_meV_per_atom": 40, "magnetic_order": "none"}, "notes_on_the_results": {"notes": ["At Rh and Si, a coarser mesh of k-points may change the gradient by up to a quarter, or by 0.04 × 10²¹ V/m² where it is small.", "Where the asymmetry is near 1, Vzz's sign and axis say little."]}, "run_times": {"this_property": ["r²SCAN single point with electric field gradients, 2 runs (8 atoms): 11 s (1,680 k-points) and 27 s (3,402 k-points) on 16 vCPUs."]}}